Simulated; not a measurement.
{"molecule": "SnMe3(SMe)", "what": "The cross section and rate for the ionisation of (methanethiolato)trimethyltin by electrons, with its polarisability, in the gas", "formula": "C4H12SSn", "ligands": {"Me": "methyl", "SMe": "methanethiolato"}, "about": "Each species is calculated as one molecule in vacuum, in its lowest form found. Molecules are chosen to fill series, and some have never been made.", "series": ["The ions of MMe3(SMe), in the gas", "The ions of Sn(SMe)X3, in the gas", "The ions of SnMe3X, in the gas", "The ions of SnMe₄₋ₙ(SMe)ₙ, in the gas"], "method": {"structure": "The lowest form found of the neutral, a singlet, from starts that the learned potential OrbMol-v2 proposed. It was relaxed in ωB97X-D3(BJ), in PySCF.", "cross_section": "The binary-encounter-Bethe (BEB) model of Kim and Rudd (Phys. Rev. A 50, 3954), a formula with no fitted constant, on the binding and kinetic energies of Hartree–Fock orbitals from PySCF 2.15.1. Those are in def2-TZVP. The level with the largest share (95%) of the orbital that ωB97X-D3(BJ)'s ion lacks is moved to ωB97M-V's vertical ionisation energy, as is any that lies above that, and the others keep Hartree–Fock's energies, which are often too deep. The rates depend strongly on those levels, so they're rougher than the peak. It's the total over all the ions that a collision gives, but leaves out excitation followed by autoionisation. Orbitals of like energies are listed together. Atoms beyond Ne have that basis uncontracted, and SBKJC core potentials, after Huo and Kim (Chem. Phys. Lett. 319, 576). Ionisation from those cores is left out.", "on_G₀W₀'s_levels": "The same sum, on ωB97X-D3(BJ)'s orbitals in that basis, with their binding energies from PySCF's G₀W₀ (density-fitted, by analytic continuation), and with no level moved. Each estimates a band of the photoelectron spectrum, without spin–orbit coupling, though beyond about 20 eV a real band often breaks up into satellites. Levels that DFT puts deeper than 40 eV only keep DFT's energies, and are marked so. A level's make-up is Löwdin's, in the free atoms' orbitals.", "dipole_and_polarisability": "ωB97M-V without its VV10 term, in PySCF, with all electrons in x2c-TZVPPall and diffuse functions. The polarisability is the electronic part alone, from the dipole in small static fields."}, "checks_against_measurements": ["On 13 measured peak cross sections of main-group molecules (etchants, CO2 and halides of Si, Ga, Ge and Sn), BEB on Hartree–Fock's levels is off by a mean of 1.54 Å² (20.6%), and it misses the limits that were set beforehand (20% in values, 50% in their differences, and 85% of those with the right sign). Its mean signed error is -9.8%, and its largest is 3.71 Å². Its differences between related molecules are 38% off, and 10 of the 11 that are clearly not zero have the right sign. On those 13, BEB on G₀W₀'s levels is off by 22.7%, and misses the limits too. On 7 more (alcohols, oxides of nitrogen and C2H2), which are too few to judge, the two are off by 12.5% and 20.6%, or 16.1% and 19.5% with a rough value for SiMe4.", "The rates, and the cross sections away from the peak, aren't checked.", "On 240 measured photoelectron bands up to 20 eV, of 50 small closed-shell molecules with no metal (matched in order), G₀W₀ is off by a mean of 0.24 eV (1.6%) and at most 1.0 eV, which passes the limit of 3% that was set beforehand. On 58 measured first bands of closed shells, many with heavy atoms, G₀W₀ is off by a mean of 0.15 eV (1.3%) and at most 0.5 eV, which passes the limit of 3% that was set beforehand. Radicals' aren't checked.", "On 16 measured polarisabilities (of hydrides, halides, three metallocenes and OsO4), ωB97M-V is off by a mean of 0.31 Å³ (3.6%), which passes the limit of 6% that was set beforehand, as do its trends. It had no case like this one, so this counts as unchecked."], "vertical_ionisation_energy_eV": {"ωB97M-V": 8.39, "PBE0-D3(BJ)": 8.2, "r²SCAN-D4": 8.09, "B2GP-PLYP-D3(BJ)": 8.32, "CCSD(T)": 8.45}, "Hartree–Fock_orbitals_[binding_eV,kinetic_eV,electrons]": [[9.1, 20.8, 2, "moved to the ionisation energy"], [10.3, 20.8, 2], [11.0, 25.1, 4], [13.0, 24.3, 2], [14.9, 25.8, 8], [15.2, 24.4, 4], [15.7, 23.5, 4], [16.6, 18.9, 2], [22.6, 21.9, 2], [25.0, 32.6, 4], [25.7, 29.9, 2], [27.7, 23.7, 2], [305.4, 436.0, 8]], "BEB_cross_section_Å²": {"10 eV": 0.422, "12 eV": 1.44, "15 eV": 3.4, "20 eV": 8.07, "30 eV": 14.3, "50 eV": 19.0, "70 eV": 19.6, "100 eV": 18.6, "200 eV": 14.2, "500 eV": 8.08, "1000 eV": 4.83}, "its_peak": {"eV": 66, "Å²": 19.6}, "BEB_rate_coefficient_for_Maxwellian_electrons_m³_per_s": {"kT = 2 eV": {"value": 7.5e-16, "with_the_methods'_highest_and_lowest_ionisation_energies": [7.3e-16, 8.5e-16]}, "kT = 3 eV": {"value": 5.2e-15, "with_the_methods'_highest_and_lowest_ionisation_energies": [5.1e-15, 5.6e-15]}, "kT = 5 eV": {"value": 3e-14, "with_the_methods'_highest_and_lowest_ionisation_energies": [3e-14, 3.1e-14]}, "kT = 10 eV": {"value": 1.5e-13, "with_the_methods'_highest_and_lowest_ionisation_energies": [1.5e-13, 1.5e-13]}}, "on_G₀W₀'s_levels": {"G₀W₀_levels_[binding_eV,kinetic_eV,electrons,make-up]": [[8.6, 21.3, 2, "83% S 3p"], [9.8, 21.4, 2, "64% S 3p"], [10.4, 25.9, 4, "68% C 2p"], [12.3, 24.8, 2, "42% S 3p, 36% C 2p"], [14.0, 26.3, 8, "59% C 2p, 38% H 1s"], [14.3, 24.6, 4, "59% C 2p, 36% H 1s"], [14.7, 24.0, 4, "58% C 2p, 31% H 1s"], [15.4, 18.5, 2, "46% C 2p, 23% Sn 5s"], [19.8, 23.3, 2, "38% S 3s"], [22.0, 33.5, 4, "52% C 2s, 39% H 1s"], [22.5, 30.1, 2, "51% C 2s, 36% H 1s"], [23.9, 23.2, 2, "35% C 2s, 32% S 3s"], [279.5, 435.6, 8, "99% C 1s", "DFT's"]], "BEB_cross_section_Å²": {"10 eV": 0.36, "12 eV": 1.61, "15 eV": 4.07, "20 eV": 9.33, "30 eV": 16.2, "50 eV": 21.0, "70 eV": 21.5, "100 eV": 20.3, "200 eV": 15.4, "500 eV": 8.71, "1000 eV": 5.2}, "its_peak": {"eV": 64, "Å²": 21.6}, "BEB_rate_coefficient_for_Maxwellian_electrons_m³_per_s": {"kT = 2 eV": 8.1e-16, "kT = 3 eV": 5.9e-15, "kT = 5 eV": 3.5e-14, "kT = 10 eV": 1.7e-13}, "agreement": "Its first level, at 8.63 eV, is 3% above ωB97M-V's vertical ionisation energy. Its peak is 10% above that on Hartree–Fock's levels, and its rate at kT = 3 eV is 13% above theirs."}, "in_ωB97M-V": {"dipole_moment_D": 2.02, "mean_polarisability_Å³": 17.0}, "atoms_in_ωB97X-D3(BJ)_Å": "Sn 0.000 0.000 0.000; C -1.842 -1.070 -0.061; H -1.735 -2.046 0.435; H -2.154 -1.243 -1.101; H -2.629 -0.497 0.450; C 0.622 0.413 1.990; H -0.152 0.987 2.520; H 1.552 1.000 1.984; H 0.801 -0.524 2.539; C 1.492 -1.046 -1.105; H 1.692 -2.027 -0.648; H 1.163 -1.208 -2.142; H 2.427 -0.466 -1.121; C -0.855 1.543 -2.682; S -0.344 2.125 -1.039; H -1.774 0.942 -2.629; H -0.062 0.958 -3.168; H -1.057 2.429 -3.300", "run_times": ["ωB97X-D3(BJ) relaxations of a neutral species, with its vibrations, and its single points in four functionals and with spin–orbit coupling, and its ions at that structure, its Hartree–Fock orbitals and its dipole in small fields, in PySCF (18 atoms): 543 s on 8 vCPUs (AMD EPYC).", "ωB97X-D3(BJ) single points of a neutral and its cation, with the neutral's Hartree–Fock orbitals and G0W0 levels, in PySCF (18 atoms): 108 s on 8 vCPUs (Intel Xeon)."]}